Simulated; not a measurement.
{"formula": "Ca3Al3TaSi2O14", "space_group": "P321", "property": "surface energy and band edges", "of": {"face": "(1 0 -1 0)", "termination": "O, with Ca at 0.73 Å beneath it as cut"}, "method": {"name": "r²SCAN on a slab, with HSE06 for the band edges that are marked so", "program": "dft", "known_error": "In our tests on ten faces, ionisation energies were on average 0.4 eV off in HSE06 and 0.8 in r²SCAN, and up to 1.1 and 1.7 too low (MgO), and seven faces' affinities 0.3 and 0.4 eV off on average, and up to 0.9 and 1.2; the surface energy is untested."}, "notes": ["The band edges are the crystal's own, and leave out the face's states in the gap.", "The cut isn't flat, but goes round some atoms.", "The cut breaks 15.2 Ca–O (2.40 to 2.84 Å) and 5.1 Al–O (1.77 Å) bonds per nm², for the two new faces together.", "The slab is bare and stoichiometric. A learned potential (PET-OMat) chose its cut and starting positions, from which r²SCAN relaxed it, with its middle held. A reconstruction may have been missed.", "The values leave out spin–orbit coupling.", "The remaining notes are on the crystal's structure and ground state.", "In a wide-gap oxide of Ti, V, Nb, Ta, Mo or W, the gap in r²SCAN is typically 0 to 15% below the measured edge of absorption, by our tests."], "structure": {"cell": {"a": 8.019, "c": 4.909}, "sites": [["Ca", "3e", 0.4231, 0, 0], ["Al", "3f", 0.7428, 0, 0.5], ["Ta", "1a", 0, 0, 0], ["Si", "2d", "1/3", "2/3", 0.4559], ["O", "2d", "1/3", "2/3", 0.7814], ["O", "6g", 0.0917, 0.2269, 0.7586], ["O", "6g", 0.1551, 0.6834, 0.3198]], "relaxed_in": "r²SCAN", "starting_structure": "a calculated one from the Materials Cloud three-dimensional crystals database, as copied in the data set Massive Atomic Diversity", "slab": {"atoms": 69, "thickness_A": 20.8, "surface_cell": {"a": 4.91, "b": 8.02, "gamma": 90.0}}}, "values": {"surface_energy_J_per_m2": 1.15, "ionisation_energy_eV": 7.85, "electron_affinity_eV": 2.57, "ionisation_energy_hse06_eV": 8.65, "electron_affinity_hse06_eV": 2.22, "gap_at_face_eV": 4.14, "filled_surface_states_above_valence_top_eV": 1.14, "tensile_surface_stress_averaged_over_directions_N_per_m": -1.7, "outer_atoms_move_out_from_slab_middle_A": {"O": -0.1}}, "ground_state": {"method": "r²SCAN", "program": "dft", "energy_above_hull_meV_per_atom": 13, "magnetic_order": "none"}, "notes_on_the_results": {"notes": ["Relaxing forms new Al–O bonds of 1.86 Å in place of severed ones."]}, "run_times": {"this_property": ["The learned potential PET-OMat, first guess at the structure, which DFT may not use (23 atoms): 13 s on 4 vCPUs (AMD EPYC).", "The learned potential PET-OMat, screening and relaxations of candidate slabs, 5 runs (at most 128 atoms): from 90 s (1 face) to 14 min (13 faces) on 16 vCPUs, summing to 25 min.", "r²SCAN relaxation in a fixed cell, 2 runs (8 k-points, cell with vacuum): 31 s (46 atoms, 7 steps) and 32 s (69 atoms, 6 steps) on 16 vCPUs (AMD EPYC).", "r²SCAN single point, 16 runs: from 22 s (46 atoms, 15 k-points, cell with vacuum) to 5.5 min (115 atoms, 42 k-points, cell with vacuum) on 16 vCPUs (AMD EPYC), summing to 33 min.", "r²SCAN single point, 6 runs: from 13 s (23 atoms, 45 k-points) to 39 s (46 atoms, 6 k-points, cell with vacuum) on 4 vCPUs (AMD EPYC), summing to 2.4 min.", "r²SCAN single point with band energies (69 atoms, 15 k-points, bands at 22 k-points, cell with vacuum): 75 s on 16 vCPUs (AMD EPYC).", "r²SCAN single point with band energies, 2 runs (23 atoms, 36 k-points, bands at 1 k-point): 14 s each on 4 vCPUs (AMD EPYC).", "HSE06 single point with band energies (23 atoms, 36 k-points, bands at 4 k-points): 42 s on 16 vCPUs (AMD EPYC).", "HSE06 single point (46 atoms, 6 k-points, cell with vacuum): 55 s on 16 vCPUs (AMD EPYC).", "Together these used 17 vCPU-hours.", "These runs were for 6 cuts of its faces together."]}}